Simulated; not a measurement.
{"formula": "Mg5AgIn4", "space_group": "P4/mmm", "property": "optical response and colour of a metal", "method": {"name": "r²SCAN", "program": "dft", "known_error": "In our tests on 21 metals, its reflectance near 633 nm missed the measured one by 4 percentage points in the median, but by 19 to 28 in copper, TiN and AuAl₂, and in an earlier test by 38 in VN."}, "notes": ["The spectrum is that of independent particles, without local fields or spin–orbit coupling. The free electrons' damping isn't calculated, but taken as 0.1 eV. The transitions between bands are smeared by 0.1 eV, and their lifetimes, which would smooth peaks and dips, are left out.", "A reflectance is a flat surface's at normal incidence, and the colour is that of its mirror reflection in daylight. They and ε are means over polarisations. The film is free-standing and has that mean ε, and the sunlight is AM1.5G. The sphere is far smaller than the wavelength, and a value for a range is a mean over photon energy. The dip is the lowest clear local minimum from 390 to 750 nm, and its place is only rough.", "The lowest plasmon is taken as the first energy at which ε₁ rises through zero with an ε₂ under 2, or under 5 if that zero is sharp. The strongest peak of energy loss can lie far higher. Over 8 eV ε₁ often grazes zero, so the plasmon can be many eV wide, and another zero could have counted. Its energy hasn't been tested against measurement."], "caution": "The crystal's structure or ground state is in some doubt; see the notes after the results.", "structure": {"cell": {"a": 3.231, "c": 20.894}, "sites": [["Mg", "1a", 0, 0, 0], ["Mg", "2g", 0, 0, 0.2094], ["Mg", "2g", 0, 0, 0.4173], ["Ag", "1d", 0.5, 0.5, 0.5], ["In", "2h", 0.5, 0.5, 0.1045], ["In", "2h", 0.5, 0.5, 0.3129]], "relaxed_in": "r²SCAN", "starting_structure": "a calculated one from the Alexandria database"}, "values": {"unscreened_plasma_energy_of_free_electrons_eV": 8.26, "least_unscreened_plasma_energy_over_polarisations_eV": 7.16, "polarisation_of_plasmon_and_onset": "across c", "lowest_plasmon_eV": 11.16, "interband_onset_eV": null, "reflectance_percent": {"450 nm": 79, "550 nm": 84, "633 nm": 85, "650 nm": 85}, "permittivity_at_633_nm": {"ε1": -31, "ε2": 16}, "dip_in_reflectance": {"wavelength_nm": 470, "reflectance_percent": 78}, "interband_ε2": {"0.5 eV": 90, "0.75 eV": 42, "1 eV": 42, "1.25 eV": 45, "1.5 eV": 26, "2 eV": 14, "3 eV": 6.0, "5 eV": 1.2}, "plasmonic_quality_−ε1/ε2_at_633_nm": 1.9, "colour_CIELAB": {"L*": 93, "a*": 2, "b*": 3, "C*": 3}, "sunlight_absorbed_by_an_opaque_piece_percent": 15, "daylight_through_a_10_nm_film_percent": 20, "width_of_hyperbolic_range_eV": 0.0, "absorption_of_a_small_sphere_in_water_um2_per_um3": {"400 to 700 nm": 6.9, "700 to 1350 nm": 1.5}, "mean_interband_ε2_from_800_to_2500_nm": 45}, "ground_state": {"method": "r²SCAN", "program": "dft", "energy_above_hull_meV_per_atom": 10, "magnetic_order": "none"}, "notes_on_the_results": {"notes": ["The free electrons' plasma energy is 8.26 eV (8.8 across c and 7.2 along c). The plasmon is given for light polarised across c, where the crystal conducts best. With the transitions between bands, the lowest plasmon lies at 11.16 eV, where that polarisation's ε₁ rises through zero and ε₂, with the free electrons' part, is 0.25.", "Up to 8 eV, the mean ε₂ of the transitions between bands has a local peak of 4.3 at 4.0 eV. For light polarised across c, the ε₂ of the transitions between bands is already over 1 at 0.3 eV, the lowest energy that is looked at, so no onset is given. A clear window, in which it stays under 1 just above the plasmon, is looked for only where the plasmon lies under 5 eV.", "At 633 nm, depending on the polarisation, it reflects 86% across c and 84% along c, a contrast of 2 points.", "Between 0.5 and 5 eV, a small sphere of it in water absorbs with its most prominent peak at 3.84 eV, where its cross-section for each volume is 46 μm² per μm³ and ε is −5.3 + 4.1i for the polarisation that absorbs most. By 5 eV that cross-section has risen further, to 161. The sphere's plasmon needs ε₁ near −3.5 and a small ε₂.", "The remaining notes are on the crystal's structure and ground state.", "The crystal's relaxation moved far from the starting structure.", "Learned potentials relaxed some other structures of this formula and put them higher, and DFT didn't calculate them, so one may still be lower."]}, "run_times": {"this_property": ["r²SCAN single point with independent-particle optics (10 atoms, 507 k-points, 125 bands, k·p interpolation between the k-points): 2.6 min on 4 vCPUs (Intel Xeon)."]}}